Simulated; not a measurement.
{"formula": "YAgIn", "space_group": "P-62m", "property": "plasma frequency and Fermi velocity", "method": {"name": "r²SCAN", "program": "The DFT code and BoltzTraP2 26.3.1", "known_error": "In our tests on 28 metals, its plasma frequencies missed the measured ones by 13% in the median and were mostly too high, most of all in the magnets Fe and FeSn, at 1.7 and 2.6 times the measured."}, "notes": ["BoltzTraP2 interpolated the bands from 228 irreducible k-points. The sums over the Fermi surface are at 300 K, without spin–orbit coupling. The plasma frequency is Drude's, unscreened. All electrons are taken to have one mean free path λ, which isn't calculated. Correlations that make electrons heavier are left out."], "structure": {"cell": {"a": 7.805, "c": 3.95}, "sites": [["Y", "3f", 0.4043, 0, 0], ["Ag", "1a", 0, 0, 0], ["Ag", "2d", "1/3", "2/3", 0.5], ["In", "3g", 0.7378, 0, 0.5]], "relaxed_in": "r²SCAN", "starting_structure": "a calculated one from the Open Quantum Materials Database"}, "values": {"plasma_frequency_eV": 3.44, "rms_fermi_velocity_1e5_m_per_s": 5.34, "resistivity_times_mean_free_path_1e-16_ohm_m2": 23.3, "lowest_plasma_frequency_eV": 2.11, "highest_plasma_frequency_eV": 5.15, "resistivity_times_mean_free_path_along_best_axis_1e-16_ohm_m2": 11.1, "resistivity_times_mean_free_path_along_worst_axis_1e-16_ohm_m2": 51.7}, "ground_state": {"method": "r²SCAN", "program": "dft", "energy_above_hull_meV_per_atom": 0, "magnetic_order": "none"}, "notes_on_the_results": {"notes": ["The plasma frequency is 2.11 eV in the ab plane and 5.15 along c, with a root mean square of 3.44. On their own k-mesh, these sums have 0.37 states per eV and atom at the Fermi level.", "The resistivity times λ is 51.7 × 10⁻¹⁶ Ω m² in the ab plane and 11.1 along c, with a harmonic mean of 23.3."]}, "run_times": {"this_property": ["r²SCAN single point with band energies (9 atoms, 250 k-points, bands at 49 k-points): 19 s on 4 vCPUs (AMD EPYC).", "r²SCAN single point with band energies, 4 runs (9 atoms, 250 k-points): from 11 s (bands at 108 k-points) to 21 s (bands at 320 k-points) on 16 vCPUs (AMD EPYC), summing to 64 s.", "BoltzTraP2, band interpolation and Boltzmann transport, 3 runs (9 atoms, 7 bands): from 5 s (49 irreducible k-points) to 6 s (228 irreducible k-points) on 4 vCPUs, summing to 17 s.", "Together these used 19 vCPU-minutes."]}}